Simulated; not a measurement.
{"formula": "Y4Ti3O12", "space_group": "P-1", "property": "electric field gradients and quadrupole couplings", "method": {"name": "r²SCAN", "program": "dft", "known_error": "In our tests on 74 crystals, 83 quadrupole couplings of various elements lay typically 10% from the measured ones, and within 25% four times in five, though small ones can be far off."}, "notes": ["The gradients are for atoms at rest. Vzz is the tensor's principal value of largest size. A coupling is the size of eQVzz/h, for the isotope's tabulated quadrupole moment Q (Stone, IAEA, INDC(NDS)-0833, 2021). A site's number counts its element's sites in the structure's order.", "The remaining notes are on the crystal's structure and ground state.", "In a wide-gap oxide of Ti, V, Nb, Ta, Mo or W, the gap in r²SCAN is typically 0 to 15% below the measured edge of absorption, by our tests."], "caution": "Some of these results are doubtful; see the notes after them.", "structure": {"cell": {"a": 6.171, "b": 6.386, "c": 12.791, "alpha": 99.35, "beta": 102.93, "gamma": 96.06}, "sites": [["Y", "2i", 0.1067, 0.1364, 0.4063], ["Y", "2i", 0.2251, 0.3956, 0.688], ["Y", "2i", 0.209, 0.402, 0.1808], ["Y", "2i", 0.3724, 0.709, 0.9569], ["Ti", "2i", 0.0625, 0.1518, 0.8946], ["Ti", "2i", 0.3286, 0.646, 0.443], ["Ti", "2i", 0.4981, 0.9738, 0.7155], ["O", "2i", 0.0242, 0.7765, 0.98], ["O", "2i", 0.0941, 0.4077, 0.8447], ["O", "2i", 0.0914, 0.432, 0.3403], ["O", "2i", 0.0922, 0.8064, 0.4581], ["O", "2i", 0.1742, 0.0315, 0.2148], ["O", "2i", 0.2166, 0.0507, 0.6998], ["O", "2i", 0.4136, 0.5376, 0.0901], ["O", "2i", 0.33, 0.4321, 0.5331], ["O", "2i", 0.3303, 0.0649, 0.9311], ["O", "2i", 0.4083, 0.7129, 0.3139], ["O", "2i", 0.4375, 0.7224, 0.7702], ["O", "2i", 0.4847, 0.1384, 0.419]], "relaxed_in": "r²SCAN", "starting_structure": "a guess, made by putting other elements into a known structure and scaling its cell"}, "values": {"sites": {"Y1": {"Vzz_1e21_V_per_m2": -10.6, "asymmetry": 0.62}, "Y2": {"Vzz_1e21_V_per_m2": 7.27, "asymmetry": 0.13}, "Y3": {"Vzz_1e21_V_per_m2": -8.79, "asymmetry": 0.5}, "Y4": {"Vzz_1e21_V_per_m2": -7.69, "asymmetry": 0.51}, "Ti1": {"Vzz_1e21_V_per_m2": -3.37, "asymmetry": 0.66, "Vzz_axis": "at 19° to its shortest bond (to O)", "isotope": "49Ti", "quadrupole_coupling_size_MHz": 20.1, "highest_NQR_line_MHz": 4.11}, "Ti2": {"Vzz_1e21_V_per_m2": -3.94, "asymmetry": 0.76, "Vzz_axis": "at 78° to its shortest bond (to O)", "isotope": "49Ti", "quadrupole_coupling_size_MHz": 23.5, "highest_NQR_line_MHz": 4.73}, "Ti3": {"Vzz_1e21_V_per_m2": 7.45, "asymmetry": 0.69, "Vzz_axis": "at 25° to its shortest bond (to O)", "isotope": "49Ti", "quadrupole_coupling_size_MHz": 44.5, "highest_NQR_line_MHz": 9.05}, "O1": {"Vzz_1e21_V_per_m2": 1.76, "asymmetry": 0.7, "isotope": "17O", "quadrupole_coupling_size_MHz": 1.09, "highest_NQR_line_MHz": 0.302}, "O2": {"Vzz_1e21_V_per_m2": 2.02, "asymmetry": 0.47, "isotope": "17O", "quadrupole_coupling_size_MHz": 1.25, "highest_NQR_line_MHz": 0.36}, "O3": {"Vzz_1e21_V_per_m2": -2.88, "asymmetry": 0.73, "isotope": "17O", "quadrupole_coupling_size_MHz": 1.78, "highest_NQR_line_MHz": 0.493}, "O4": {"Vzz_1e21_V_per_m2": -2.13, "asymmetry": 0.89, "isotope": "17O", "quadrupole_coupling_size_MHz": 1.32, "highest_NQR_line_MHz": 0.355}, "O5": {"Vzz_1e21_V_per_m2": -1.86, "asymmetry": 0.34, "isotope": "17O", "quadrupole_coupling_size_MHz": 1.15, "highest_NQR_line_MHz": 0.337}, "O6": {"Vzz_1e21_V_per_m2": -0.99, "asymmetry": 0.5, "isotope": "17O", "quadrupole_coupling_size_MHz": 0.612, "highest_NQR_line_MHz": 0.176}, "O7": {"Vzz_1e21_V_per_m2": -1.92, "asymmetry": 0.58, "isotope": "17O", "quadrupole_coupling_size_MHz": 1.19, "highest_NQR_line_MHz": 0.336}, "O8": {"Vzz_1e21_V_per_m2": -1.85, "asymmetry": 0.56, "isotope": "17O", "quadrupole_coupling_size_MHz": 1.15, "highest_NQR_line_MHz": 0.326}, "O9": {"Vzz_1e21_V_per_m2": -1.41, "asymmetry": 0.6, "isotope": "17O", "quadrupole_coupling_size_MHz": 0.874, "highest_NQR_line_MHz": 0.247}, "O10": {"Vzz_1e21_V_per_m2": 2.93, "asymmetry": 0.62, "isotope": "17O", "quadrupole_coupling_size_MHz": 1.81, "highest_NQR_line_MHz": 0.511}, "O11": {"Vzz_1e21_V_per_m2": -1.15, "asymmetry": 0.12, "isotope": "17O", "quadrupole_coupling_size_MHz": 0.714, "highest_NQR_line_MHz": 0.214}, "O12": {"Vzz_1e21_V_per_m2": -2.58, "asymmetry": 0.71, "isotope": "17O", "quadrupole_coupling_size_MHz": 1.6, "highest_NQR_line_MHz": 0.443}}}, "ground_state": {"method": "r²SCAN", "program": "dft", "energy_above_hull_meV_per_atom": 57, "magnetic_order": "none"}, "notes_on_the_results": {"notes": ["Where the asymmetry is near 1, Vzz's sign and axis say little.", "The remaining notes are on the crystal's structure and ground state.", "The crystal's relaxation moved far from the starting structure."]}, "run_times": {"this_property": ["r²SCAN single point with electric field gradients (38 atoms, 108 k-points): 35 s on 16 vCPUs (AMD EPYC)."]}}